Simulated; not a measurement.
{"formula": "Ta6O13(TeO3)2", "space_group": "P6_3/m", "property": "doping limits", "method": {"name": "r²SCAN+rVV10 supercells of the charged native defects, at one k-point, corrected for their size, and set against HSE06's band edges", "program": "VASP 6.6.1, with our DFT code for the band edges and the permittivity, and pydefect 0.10.1 for the correction", "known_error": "Where two crystals' limits differed by 0.75 eV or more, the one with the lower value had reached the higher measured carrier density in 26 of 26 p-type pairs, mostly against three oxides, and 36 of 47 n-type ones, and in wide gaps the limits can be too hopeful by 0.7 eV or more."}, "notes": ["A limit is the Fermi level at which the first of these native defects costs nothing, and says nothing of whether a dopant dissolves or is shallow.", "The remaining notes are on the crystal's structure and ground state.", "In a wide-gap oxide of Ti, V, Nb, Ta, Mo or W, the gap in r²SCAN+rVV10 is typically 0 to 15% below the measured edge of absorption, by our tests."], "values": {"host_band_gap_eV": 4.33, "p_type_limit_above_valence_band_eV": null, "n_type_limit_below_conduction_band_eV": null, "growth_for_these_limits": "the best for each doping"}, "structure": {"cell": {"a": 6.228, "c": 20.575}, "sites": [["Ta", "12i", 0.0015, 0.3615, 0.1588], ["Te", "4f", "1/3", "2/3", 0.5123], ["O", "4f", "1/3", "2/3", 0.1384], ["O", "4f", "1/3", "2/3", 0.6672], ["O", "6h", 0.036, 0.415, 0.25], ["O", "12i", 0.0007, 0.7536, 0.1567], ["O", "12i", 0.057, 0.6324, 0.561]], "relaxed_in": "r²SCAN+rVV10", "starting_structure": "a guess, made by putting other elements into another crystal's structure, and relaxing or resizing it with learned potentials"}, "ground_state": {"method": "r²SCAN+rVV10", "program": "our DFT code", "energy_above_hull_meV_per_atom": 0, "magnetic_order": "none"}, "notes_on_the_results": {"notes": ["The limits are from vacancies of Ta, Te and O; the vacancy of a whole TeO₃ ion; interstitial Ta, Te and O; the antisites O on Ta, O on Te, Ta on O, Ta on Te, Te on O and Te on Ta. Of the sites of O, only three were calculated. Net charges are in brackets, with any spin. With its electrons paired, each is taken at its usual charges, or, if it has none, at growing charges of both signs, up to one that is too great for it, and beyond 4 only as far as its ions' full charges lead. Unpaired electrons are tried where one of those states has a level for them. A listed state needn't be the defect's stable one anywhere in the gap, and at a high charge may include carriers that the host traps beside it. No molecular ion was calculated as an interstitial. The supercell has 162 atoms, and its images lie 10.8 Å apart. There, at one mean-value k-point, away from Γ, VASP relaxed 127 defect structures with PBEsol, and then, with r²SCAN+rVV10, each defect's best at each charge that it held. A relaxation stops, often at its first step in the second functional, once it is predicted to gain under 4 meV more in the first or 8 meV in the second, and that gain is counted. One that runs out of steps may have up to 50 meV left. The size correction (after Kumagai and Oba) uses a static permittivity of 25 to 31 by axis.", "Aligned by the mean electrostatic potential, HSE06's valence-band top lies 0.56 eV below r²SCAN+rVV10's, and its conduction-band bottom 0.33 eV above r²SCAN+rVV10's, whose gap is 3.44 eV with the supercell's settings. These values leave out spin–orbit coupling, which narrows the ground state's gap by 0.05 eV. HSE06 can make a gap this wide too narrow, and both limits too hopeful. In our tests the limits were up to 0.7 eV too hopeful in main-group oxides and nitrides, and the gaps fell shortest in salts, while those of titanates and a tantalate were about right. The chemical potentials are bounded by the crystal's competing phases, calculated in our DFT code with r²SCAN+rVV10 at 0 K, and by O₂ at 1000 K and 1 bar, with free energies from CODATA and the NIST-JANAF tables. Any lower form of its own formula is ignored.", "p-type limit: not settled, since the atoms didn't settle around one form of Te on O (4+), which might pin first. The structures that did settle put it at 1.51 eV or more, counted from the valence-band top into the gap. With the Fermi level at that value, interstitial Te (4+) and Te on Ta (+) cost nothing. This is with chemical potentials, counted from the elements at 0 K, of −7.69 eV for Ta, −0.86 eV for Te and −1.31 eV for O, in equilibrium with solid Ta₂O₅ (structure by analogy). The limit depends on how stable solid Ta₂O₅ really is, for which only a predicted structure was used.", "In that growth, with the Fermi level at the valence-band top, the formation energies, in the order in which the donors would pin it, are −6.03 eV for interstitial Te (4+), −1.51 eV for Te on Ta (+), −8.57 eV for interstitial Te (6+), −6.93 eV for interstitial Ta (5+), −8.27 eV for Te on O (6+), −9.61 eV for Ta on O (7+), −2.62 eV for the O vacancy (2+), −5.93 eV for Te on O (5+, spin 1/2), −7.09 eV for Ta on O (6+, spin 1/2), −1.18 eV for Ta on Te (+), −3.44 eV for the O vacancy (3+, spin 1/2), −4.20 eV for Te on O (4+), −4.31 eV for Ta on O (5+), −2.41 eV for Te on O (3+, spin 1/2), −1.15 eV for the TeO₃ vacancy (2+), −1.96 eV for Ta on O (4+, spin 1/2), −0.63 eV for Te on O (2+), 0.00 eV for the O vacancy (+, spin 1/2), 1.81 eV for O on Te (4+), 2.01 eV for Ta on O (3+), 2.65 eV for O on Te (3+, spin 1/2), 1.81 eV for Te on O (+, spin 1/2), 3.96 eV for Ta on O (2+, spin 1/2), 6.39 eV for O on Ta (3+), 4.47 eV for O on Te (2+), 7.70 eV for O on Ta (2+, spin 1/2), 5.13 eV for O on Te (+, spin 1/2), 7.19 eV for Ta on O (+) and 8.00 eV for O on Ta (+, spin 1). Interstitial Te (4+) has 6 O at 2.03 to 2.31 Å.", "n-type limit: not settled, since the atoms didn't settle around O on Te (6−), which might pin first. The structures that did settle put it at 1.22 eV or more, counted from the conduction-band bottom into the gap. With the Fermi level at that value, the Te vacancy (4−) costs nothing. This is with chemical potentials, counted from the elements at 0 K, of −6.62 eV for Ta, 0.00 eV for Te and −1.74 eV for O, in equilibrium with elemental Te and solid Ta₂O₅ (structure by analogy).", "In that growth, with the Fermi level at the conduction-band bottom, the formation energies, in the order in which the acceptors would pin it, are −4.87 eV for the Te vacancy (4−), −2.34 eV for the Te vacancy (3−, spin 1/2), −2.41 eV for O on Te (4−), −1.19 eV for interstitial O (2−), −0.55 eV for Te on Ta (−), −1.90 eV for the Ta vacancy (5−), −1.06 eV for Te on O (4−), −0.02 eV for O on Te (3−, spin 1/2), 0.14 eV for the Ta vacancy (4−, spin 1/2), 0.21 eV for Te on O (3−, spin 1/2), 0.62 eV for Te on O (2−), 1.65 eV for O on Ta (5−), 2.90 eV for O on Ta (4−, spin 1/2), 1.25 eV for interstitial O (−, spin 1/2), 3.87 eV for O on Ta (3−), 2.90 eV for O on Te (2−), 1.98 eV for Te on O (−, spin 1/2), 6.53 eV for Ta on O (3−), 6.21 eV for O on Ta (2−, spin 1/2), 7.30 eV for Ta on O (2−, spin 1/2), 5.27 eV for O on Te (−, spin 1/2), 8.02 eV for Ta on O (−) and 9.21 eV for O on Ta (−). Around the Te vacancy (4−), its 3 nearest O (at first 1.91 Å away) move about 0.3 Å outwards.", "Interstitial Te (5+) and O on Ta (4+) are left out, since each doesn't hold that charge here, and takes electrons from the valence band or from distant atoms. O on Ta (7−) and O on Ta (6−) are left out, since each doesn't hold that charge here, and gives electrons to the conduction band or to distant atoms. Whether a defect holds a charge was tested only in PBEsol or r²SCAN, so a state that is left out might be held with the Fermi level between r²SCAN's band edge and HSE06's. One of the runs for each of O on Te (4+), Ta on O (7+), Te on O (6+) and O on Ta (5−) gave no usable energy, so a cheaper form may have been missed."]}, "run_times": {"this_property": ["Our DFT code, r²SCAN single point, 2 runs (54 atoms): 13 s (32 k-points) and 17 s (72 k-points) on 16 vCPUs.", "Our DFT code, r²SCAN single point with band energies, 4 runs (54 atoms): from 15 s (50 k-points, bands at 4 k-points) to 25 s (32 k-points, bands at 25 k-points) on 16 vCPUs (AMD EPYC), summing to 86 s.", "Our DFT code, HSE06 single point with band energies (54 atoms, 9 k-points, bands at 3 k-points): 2.7 min on 32 vCPUs (AMD EPYC).", "Our DFT code, r²SCAN DFPT Γ-point phonons, permittivity and Born charges with their ground state (54 atoms, 32 k-points, further k-points of its own for the field's response): 5.2 min on 16 vCPUs (AMD EPYC).", "pydefect, finite-size charge corrections, 177 runs: 2 to 5 s each on 4 vCPUs, summing to 8.8 min.", "Its runs, timed or not, include those on the perfect crystal, and any on an element, but not those behind its hull of competing phases."]}}